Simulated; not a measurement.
{"formula": "BaCuSi2P3", "space_group": "P2_1/m", "property": "Seebeck coefficient against doping and temperature", "of": {"carriers": "holes"}, "method": {"name": "Boltzmann equation at a constant relaxation time, on HSE06's bands with spin–orbit coupling, as our own script fitted them to its levels and r²SCAN's", "program": "The DFT code and BoltzTraP2 26.3.1", "known_error": "In our tests on 16 doped crystals with gaps under 1 eV in r²SCAN, it missed 66 measured coefficients by 20 μV/K in the median, and nine in ten by under 70. Our checks add no k-points between the lines that a note describes, so a value can occasionally be off by several times what they show, above all where many bands cross near an edge, as in a supercell."}, "notes": ["Each mass is that of one parabolic band with as many holes and the same conductivity or Seebeck coefficient.", "The values without an axis are for grains of all orientations side by side. In so low a symmetry the axes are the conductivity's principal ones, which are found anew at each doping and temperature.", "While one sign of carrier conducts, the coefficient depends on how the relaxation time changes with energy, and not on its length. The second set of values has scattering in proportion to the density of states, which in doped crystals missed measurements by more, nearly always falling short, and sometimes had the wrong sign.", "Doping only moves the Fermi level in the static crystal's bands, which is crude at 10²¹ per cm³. Phonon drag and polarons are left out, and whether the crystal can be so doped or so heated isn't calculated."], "values": {"net_doping_per_cm3": [1e+18, 1e+19, 1e+20, 1e+21], "seebeck_coefficient_microvolt_per_K": {"300 K": [459, 266, 108, 24], "600 K": [564, 368, 186, 51], "900 K": [615, 425, 235, 78]}, "seebeck_coefficient_with_scattering_by_density_of_states_microvolt_per_K": {"300 K": [406, 213, 54, 16], "600 K": [497, 300, 124, 24], "900 K": [542, 360, 176, 34]}, "seebeck_coefficient_by_axis_microvolt_per_K": {"best conducting": {"300 K": [455, 261, 103, 29], "600 K": [557, 360, 183, 60], "900 K": [614, 426, 238, 88]}, "second": {"300 K": [460, 266, 108, 22], "600 K": [563, 367, 185, 42], "900 K": [612, 422, 231, 63]}, "third": {"300 K": [null, null, 137, 12], "600 K": [600, 402, 206, 45], "900 K": [629, 439, 240, 87]}}, "conductivity_over_relaxation_time_1e18_per_ohm_m_s": {"300 K": [0.049, 0.48, 4.5, 34], "600 K": [0.044, 0.44, 4.2, 33], "900 K": [0.041, 0.4, 3.9, 31]}, "conductivity_over_relaxation_time_by_axis_1e18_per_ohm_m_s": {"best conducting": {"300 K": [0.07, 0.69, 6.3, 49], "600 K": [0.06, 0.59, 5.6, 48], "900 K": [0.054, 0.53, 5.2, 46]}, "second": {"300 K": [0.065, 0.65, 6.0, 45], "600 K": [0.059, 0.59, 5.6, 42], "900 K": [0.054, 0.53, 5.1, 39]}, "third": {"300 K": [null, null, 1.2, 8.9], "600 K": [0.014, 0.14, 1.4, 9.1], "900 K": [0.014, 0.14, 1.4, 9.4]}}, "undoped_seebeck_coefficient_microvolt_per_K": {"600 K": -202, "900 K": -149}, "undoped_seebeck_coefficient_with_scattering_by_density_of_states_microvolt_per_K": {"600 K": -523, "900 K": -407}, "undoped_seebeck_coefficient_by_axis_microvolt_per_K": {"best conducting": {"600 K": -269, "900 K": -191}, "second": {"600 K": -119, "900 K": -87}, "third": {"600 K": null, "900 K": -187}}, "undoped_conductivity_over_relaxation_time_1e18_per_ohm_m_s": {"600 K": 8.2e-05, "900 K": 0.0056}, "undoped_conductivity_over_relaxation_time_by_axis_1e18_per_ohm_m_s": {"best conducting": {"600 K": 0.00012, "900 K": 0.008}, "second": {"600 K": 0.0001, "900 K": 0.0068}, "third": {"600 K": 2.6e-05, "900 K": 0.002}}, "undoped_carriers_of_each_sign_per_cm3": {"600 K": 740000000000000.0, "900 K": 5.4e+16}, "fermi_level_below_the_valence_band_top_eV": {"300 K": [-0.07, -0.01, 0.09, 0.36], "600 K": [-0.21, -0.08, 0.06, 0.35], "900 K": [-0.36, -0.18, 0.01, 0.33]}, "conductivity_mass_in_electron_masses": {"300 K": [0.58, 0.58, 0.62, 0.83], "600 K": [0.64, 0.64, 0.67, 0.85], "900 K": [0.7, 0.7, 0.72, 0.9]}, "seebeck_mass_in_electron_masses": {"300 K": [0.77, 0.77, 0.86, 0.81], "600 K": [0.86, 0.87, 0.92, 0.86], "900 K": [0.91, 0.91, 0.93, 0.9]}, "highest_power_factor_over_relaxation_time_1e10_W_per_m_K2_s": {"300 K": 5.6, "600 K": 16, "900 K": 26}, "doping_at_that_power_factor_per_cm3": {"300 K": 2e+20, "600 K": 2e+20, "900 K": 3e+20}, "seebeck_coefficient_at_that_power_factor_microvolt_per_K": {"300 K": 77, "600 K": 134, "900 K": 153}, "with_a_coefficient_of_at_least_100_microvolt_per_K": {"highest_power_factor_over_relaxation_time_1e10_W_per_m_K2_s": {"300 K": 5.4}, "doping_at_that_power_factor_per_cm3": {"300 K": 1e+20}, "seebeck_coefficient_at_that_power_factor_microvolt_per_K": {"300 K": 102}}, "gap_of_these_bands_eV": 1.13}, "structure": {"cell": {"a": 4.56, "b": 10.198, "c": 6.97, "beta": 109.24}, "sites": [["Ba", "2e", 0.2207, 0.25, 0.0088], ["Cu", "2e", 0.4138, 0.25, 0.5973], ["Si", "4f", 0.231, 0.559, 0.5274], ["P", "2e", 0.9147, 0.25, 0.3685], ["P", "4f", 0.3785, 0.5539, 0.2467]], "relaxed_in": "r²SCAN", "starting_structure": "a calculated one from the Open Quantum Materials Database"}, "ground_state": {"method": "r²SCAN", "program": "dft", "energy_above_hull_meV_per_atom": 9, "magnetic_order": "none"}, "notes_on_the_results": {"notes": ["The bands are r²SCAN's, corrected by a fit to HSE06's own levels at 43 k-points. Near the edges the fit misses a point that is left out of it by about 4 meV, on average.", "The bands have a gap of 1.13 eV, against a gap of 0.77 eV in r²SCAN with spin–orbit coupling.", "Within 0.3 eV of their top, the valence bands have maxima at the zone-boundary point k = (0.5, 0, 0) (one valley). Here k is in the reciprocal axes of the conventional cell. Valleys with a barrier of under 15 meV between them count as one. Where two bands cross, the interpolation can make the crossing look like a valley.", "The sums count the calculated bands' states within 1.2 eV of the band edges, with BoltzTraP2's limit on the Fermi function's argument (fd._FD_XMAX) set to 60. For the second set, our script finds the mean squared velocity at each energy in bins of 0.005 meV, on up to eight randomly shifted k-meshes.", "BoltzTraP2 interpolated the bands from 844 k-points that symmetry leaves distinct, and misses further points near the edges by about 1 meV. The crystal's lattice planes lie up to 10.2 Å apart, so each k-point near a band edge was put on a line of 12 across the zone, at right angles to those planes. As a check, the sums were repeated with lines of half as many, and with a Fourier series that is smoother from one line to the next, each time with other random shifts. That changes the given tables of Seebeck coefficients and conductivities by 5% or less, with a coefficient's size taken as at least 86 μV/K and at most 500. Any that it changes by over 5%, or doesn't give, is null, as is an axis's coefficient wherever its conductivity is. So is any mass or power factor that rests on one, or itself changes by over 10%, or whose best doping isn't settled.", "At 900 K and light doping, the undoped crystal's own electrons and holes shrink the second set's values. Those values then hang on the gap.", "The undoped values hang on the gap, and the coefficient above all on the assumption that electrons and holes have the same relaxation time. At 600 and 900 K they hold only for a perfect crystal, since a real one's defects can outnumber so few carriers. At 300 K so few carriers cross the gap that they aren't given.", "The highest power factor is sought among the dopings of 10¹⁷ to 10²¹ per cm³ that give the coefficient the carriers' own sign, and leave the Fermi level within 0.5 eV of the gap. At 300 K its coefficient is under 100 μV/K in size, so the carriers' own conduction of heat would leave a poor thermoelectric.", "The remaining notes are on the crystal's structure and ground state.", "At its size, the gap in r²SCAN is typically 20 to 40% too narrow, by our tests, and can be under half the real one."]}, "run_times": {"this_property": ["r²SCAN+SOC single point with band energies, 11 runs (14 atoms, 60 k-points): from 14 s (bands at 8 k-points) to 3.7 min (bands at 127 k-points) on 16 vCPUs, summing to 11 min.", "Gaussian-process model of a hybrid's correction to the bands, 3 runs: 1 to 2 s each on 4 vCPUs (AMD EPYC), summing to 5 s.", "HSE06+SOC single point with band energies, 2 runs (14 atoms, 12 k-points, light settings): 2.2 min (bands at 16 k-points) and 2.4 min (bands at 20 k-points) on 16 vCPUs (AMD EPYC).", "BoltzTraP2, band interpolation and Boltzmann transport, 3 runs (14 atoms, 8 bands): from 11 s (638 irreducible k-points) to 13 s (844 irreducible k-points) on 4 vCPUs (Intel Xeon), summing to 36 s.", "BoltzTraP2, band interpolation and search for valleys (14 atoms, 8 bands, 343 irreducible k-points): 3 s on 4 vCPUs (Intel Xeon).", "Together these used 4.3 vCPU-hours."]}}